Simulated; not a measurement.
{"formula": "Na2PtIr2Se6", "space_group": "C2/m", "property": "Bader charges", "method": {"name": "r²SCAN, with Bader's analysis of the density", "program": "our DFT code", "known_error": "In our tests on over 100 crystals, our DFT code's and VASP's mean charges of an element differed by 0.01 e in the median, and by about 0.3 e at most, in perchlorates, where our DFT code's match a calculation with all the electrons."}, "notes": ["A Bader charge is not an oxidation state: in a salt it's usually smaller, and in an alloy it also counts how the atoms share the space.", "Our own script averages the atoms' charges, and gives any maximum of the density on a bond between two like atoms of a non-metal or metalloid to those atoms.", "The values leave out spin–orbit coupling."], "values": {"mean_charges_e": {"Na": 0.86, "Pt": 0.19, "Ir": 0.28, "Se": -0.41}, "mean_basin_volumes_Å3": {"Na": 10.1, "Pt": 18.1, "Ir": 17.9, "Se": 28.6}}, "structure": {"cell": {"a": 6.513, "b": 11.311, "c": 7.055, "beta": 107.7}, "sites": [["Na", "4g", 0, 0.1634, 0], ["Pt", "2c", 0, 0, 0.5], ["Ir", "4h", 0, 0.3322, 0.5], ["Se", "4i", 0.2728, 0, 0.3103], ["Se", "8j", 0.2293, 0.1678, 0.6877]], "relaxed_in": "r²SCAN", "starting_structure": "a calculated one from the Alexandria database"}, "ground_state": {"method": "r²SCAN", "program": "our DFT code", "energy_above_hull_meV_per_atom": 14, "magnetic_order": "none"}, "notes_on_the_results": {"notes": ["The remaining notes are on the crystal's structure and ground state.", "At its size, the gap in r²SCAN is typically 20 to 40% too narrow, by our tests, and can be under half the real one."]}, "run_times": {"this_property": ["Our DFT code, r²SCAN single point with Bader charges (11 atoms, 160 k-points): 64 s on 4 vCPUs (Intel Xeon)."]}}